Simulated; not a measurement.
{"formula": "KZnSb", "space_group": "P-6m2", "property": "relaxed structure and formation energy", "method": {"name": "r²SCAN+rVV10", "program": "dft", "known_error": "On compounds with a large volume per atom in our tests, it missed measured formation enthalpies by 0.06 eV per atom and volumes by 1.7% on average. Its competing phases and elements may have used one too. Put on one zero, their energies agreed within 0.13 meV per atom in nine of ten, but about one magnetic run in fifty ended in another state."}, "notes": ["A learned potential took the relaxation's first steps, and DFT finished it. No distortion of lower symmetry was looked for, except any that an order of spins or orbitals brings, so the crystal may be unstable against one.", "The values with spin–orbit coupling rest on a further run, with no atom moved. All the others leave it out.", "The hull is built from a list of measured and predicted phases of these elements, in the same method. Most of those were relaxed by a learned potential and then loosely by DFT, which in a few left the potential's cell as it was.", "The formation energy is relative to bcc K, hcp Zn and rhombohedral Sb.", "A real form can lie above another if it is made at high pressure or temperature. DFT can also misrank two forms, as r²SCAN puts rutile above anatase, and hcp Co above bcc.", "Without spin–orbit coupling, a narrow gap in r²SCAN+rVV10 of a compound of Sb, Te, Hg or Tl can be too wide as well as too narrow.", "With spin–orbit coupling a gap in r²SCAN+rVV10 is usually too narrow, so it needn't be nearer the real one than the gap without."], "values": {"formation_energy_eV_per_atom": -0.486, "energy_above_hull_meV_per_atom": 13, "cohesive_energy_eV_per_atom": 2.29, "band_gap_eV": 0.89, "gap_is_direct": false, "least_direct_gap_eV": 1.05, "density_g_per_cm3": 4.07, "volume_Å3_per_atom": 30.78, "magnetic_order": "none", "formation_energy_with_spin_orbit_eV_per_atom": -0.486, "band_gap_with_spin_orbit_eV": 0.69, "least_direct_gap_with_spin_orbit_eV": 0.87, "dimensions_of_bonding": 3, "is_polar": false, "nearest_neighbours_Å": {"Zn–Sb": 2.59, "K–Zn": 3.7}, "neighbours": {"K": "6 Zn at 3.70 Å, 6 Sb at 3.70 Å and 6 K at 4.49 Å", "Zn": "3 Sb at 2.59 Å and 6 K at 3.70 Å", "Sb": "3 Zn at 2.59 Å and 6 K at 3.70 Å"}, "lowest_mixture_of_other_formulas": [{"formula": "K6ZnSb5", "space_group": "Pmmn", "share_of_atoms": 0.532, "formation_energy_eV_per_atom": -0.555, "structure_is_by_analogy": true}, {"formula": "K2Zn5Sb4", "space_group": "Cmcm", "share_of_atoms": 0.307, "formation_energy_eV_per_atom": -0.288, "structure_is_by_analogy": true}, {"formula": "KZn13", "space_group": "Fm-3c", "share_of_atoms": 0.161, "formation_energy_eV_per_atom": -0.1, "structure_is_from": "the Materials Project"}], "energy_above_that_mixture_meV_per_atom": -86}, "measured": ["Measured on KZnSb (P63/mmc): volume 31.24 Å³/atom (diffraction)."], "structure": {"cell": {"a": 4.493, "c": 5.282}, "sites": [["K", "1a", 0, 0, 0], ["Zn", "1d", "1/3", "2/3", 0.5], ["Sb", "1f", "2/3", "1/3", 0.5]], "relaxed_in": "r²SCAN+rVV10", "before_relaxation": {"source": "a calculated one from the Materials Project", "space_group": "P-6m2", "cell": {"a": 4.517, "c": 5.362}, "sites": [["K", "1a", 0, 0, 0], ["Zn", "1d", "1/3", "2/3", 0.5], ["Sb", "1f", "2/3", "1/3", 0.5]]}}, "notes_on_the_results": {"notes": ["The crystal lies 13 meV per atom above another structure of this formula, a measured one (COD 7221375) in space group P6_3/mmc. That structure has a formation energy of −0.499 eV per atom and 30.4 Å³ per atom, and is listed with 6 atoms in its primitive cell. On its own mesh of k-points, that structure's gap is 1.1 eV in r²SCAN+rVV10.", "The relaxed crystal is itself among the listed phases, one from the Materials Project, and the Materials Project or the COD lists a sample in its space group.", "No moments survive from a start with parallel spins.", "The band gap is indirect, from A to L. The least direct gap lies at Γ."]}, "run_times": {"relaxation_and_ground_state": ["r²SCAN+rVV10 single point, 4 runs (3 atoms): from 5 s (180 k-points) to 8 s (800 k-points) on 4 vCPUs (AMD EPYC), summing to 26 s.", "r²SCAN+rVV10 relaxation (3 atoms, 294 k-points, 4 steps): 10 s on 4 vCPUs (AMD EPYC).", "r²SCAN+rVV10 single point with band energies, 2 runs (3 atoms, 294 k-points): 6 s (bands at 19 k-points) and 13 s (bands at 115 k-points) on 4 vCPUs (AMD EPYC).", "r²SCAN+rVV10+SOC single point with band energies (3 atoms, 180 k-points, bands at 9 k-points): 13 s on 4 vCPUs (AMD EPYC).", "r²SCAN+rVV10+SOC single point with band energies (3 atoms, 180 k-points, with a search for the band edges over many further k-points): 7 s on 16 vCPUs (AMD EPYC).", "Together these used 6.4 vCPU-minutes."]}}